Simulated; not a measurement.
{"formula": "Y5Ir3", "space_group": "P6_3/mcm", "property": "Raman spectrum", "method": {"name": "harmonic modes at Γ, from force constants by perturbation theory in r²SCAN", "program": "The DFT code, with our own scripts for the modes and their symmetries", "known_error": "In our tests on 8 metals, half of 23 measured Raman lines were met within 2.1%, but three were 13 to 15% off; none of those crystals had an imaginary mode at Γ."}, "notes": ["The lines' areas aren't calculated.", "A negative frequency is an imaginary one.", "The k-points can move a metal's low modes far: in our tests a denser mesh raised one by half in one metal, and made a large imaginary one real in another.", "The values leave out spin–orbit coupling.", "The remaining notes are on the crystal's structure and ground state.", "A real form can lie above another if it is made at high pressure or temperature. DFT can also misrank two forms, as r²SCAN puts rutile above anatase, and hcp Co above bcc."], "caution": "Some of these results are doubtful; see the notes after them.", "values": {"lines_allowed_by_symmetry": 10, "strongest_line_cm-1": null, "strongest_line_percent_of_area": null, "strongest_line_efficiency_1e-9_per_cm_per_sr": null, "total_efficiency_1e-9_per_cm_per_sr": null, "lines": [{"frequency_cm-1": -21, "symmetry": "E1g", "kinetic_energy_and_motion": "Ir 68%, Y 32%"}, {"frequency_cm-1": 63, "symmetry": "E1g", "kinetic_energy_and_motion": "Y 72%, Ir 28%"}, {"frequency_cm-1": 76, "symmetry": "E2g", "kinetic_energy_and_motion": "Y 87%"}, {"frequency_cm-1": 80, "symmetry": "A1g", "kinetic_energy_and_motion": "Ir 91%"}, {"frequency_cm-1": 80, "symmetry": "E2g", "kinetic_energy_and_motion": "Ir 80%, Y 20%"}, {"frequency_cm-1": 99, "symmetry": "E2g", "kinetic_energy_and_motion": "Ir 94%"}, {"frequency_cm-1": 125, "symmetry": "E1g", "kinetic_energy_and_motion": "Y 96%"}, {"frequency_cm-1": 140, "symmetry": "A1g", "kinetic_energy_and_motion": "Y 91%"}, {"frequency_cm-1": 141, "symmetry": "E2g", "kinetic_energy_and_motion": "Y 88%"}, {"frequency_cm-1": 198, "symmetry": "E2g", "kinetic_energy_and_motion": "Y 100%"}], "optical_modes_by_where_symmetry_allows_them": {"Raman": "2A1g + 3E1g + 5E2g", "infrared": "2A2u + 4E1u", "neither Raman nor infrared": "3A2g + B1g + 3B1u + 2B2g + 2B2u + 3E2u"}}, "structure": {"cell": {"a": 8.307, "c": 6.257}, "sites": [["Y", "4d", "1/3", "2/3", 0], ["Y", "6g", 0.2625, 0, 0.25], ["Ir", "6g", 0.6117, 0, 0.25]], "relaxed_in": "r²SCAN", "starting_structure": "a calculated one from the Materials Project"}, "ground_state": {"method": "r²SCAN", "program": "dft", "energy_above_hull_meV_per_atom": 49, "magnetic_order": "none"}, "notes_on_the_results": {"notes": ["In r²SCAN the crystal has no gap, so any laser would be in resonance.", "An imaginary frequency means that in r²SCAN the crystal would distort along that vibration. Moving the atoms along the vibration at 21i cm⁻¹ would lower the space group to C2/c or C2/m, or further, depending on how its components are combined.", "Its harmonic spectrum, by frozen waves, has a mode of 21i cm⁻¹ at Γ, so the crystal may distort at 0 K, and all of this is for the undistorted structure.", "The remaining notes are on the crystal's structure and ground state.", "The crystal lies 49 meV per atom above another structure of this formula, one from the Materials Project in space group P4/ncc."]}, "run_times": {"this_property": ["r²SCAN DFPT Γ-point phonons with their ground state (16 atoms, 288 k-points): 24 min on 16 vCPUs (Intel Xeon)."]}}